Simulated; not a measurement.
{"formula": "ZnSiO3", "space_group": "C2/c", "property": "spin–orbit splittings at the band edges", "method": {"name": "r²SCAN with spin–orbit coupling", "program": "dft", "known_error": "In our tests on 11 semiconductors with no atom heavier than tellurium, r²SCAN's split-off energies were typically 5% under the measured ones (in Carrier and Wei, arXiv:cond-mat/0403409), while its gaps are usually too narrow, and its spin splittings have had only one test against measurement (Sakano et al., arXiv:1205.3005)."}, "notes": ["The bands, and so the gap, were made self-consistent with spin–orbit coupling, with no atom moved.", "The crystal has an inversion, which with time reversal keeps every level twofold, so no band's spins are split.", "Coordinates of k are in the reciprocal axes of the conventional cell.", "The remaining notes are on the crystal's structure and ground state.", "The measured crystal that matches it was made under high pressure, and may be only metastable at normal pressure.", "The gap in r²SCAN is typically 20 to 30% too narrow, by our tests."], "structure": {"cell": {"a": 9.8, "b": 9.205, "c": 5.294, "beta": 111.73}, "sites": [["Zn", "4e", 0, 0.109, 0.25], ["Zn", "4e", 0, 0.7661, 0.25], ["Si", "8f", 0.1976, 0.4154, 0.2334], ["O", "8f", 0.1207, 0.2606, 0.1253], ["O", "8f", 0.1231, 0.0865, 0.644], ["O", "8f", 0.1448, 0.4735, 0.4737]], "relaxed_in": "r²SCAN", "starting_structure": "a measured one from the Crystallography Open Database"}, "values": {"r²SCAN_gap_without_the_coupling_eV": 4.21, "r²SCAN_gap_with_the_coupling_eV": 4.21, "valence_top_at": "zone-boundary point k = (0, 1, 0)", "conduction_bottom_at": "Γ", "valence_spin_splitting_meV": 0, "valence_spin_splitting_coefficient_α_eV_Å": 0, "conduction_spin_splitting_meV": 0, "conduction_spin_splitting_coefficient_α_eV_Å": 0}, "ground_state": {"method": "r²SCAN", "program": "dft", "energy_above_hull_meV_per_atom": 28, "magnetic_order": "none"}, "notes_on_the_results": {"notes": ["Without the coupling, neither edge is a threefold level that lies clear of the other bands, so no split-off energy is given."]}, "run_times": {"this_property": ["r²SCAN+SOC single point with band energies (20 atoms, 45 k-points, with a search for the band edges): 4.7 min on 16 vCPUs (Intel Xeon)."]}}